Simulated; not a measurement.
{"formula": "CoBr2", "space_group": "P-3m1", "property": "relaxed structure and ground state", "method": {"name": "B3LYP", "program": "dft", "in_general": "The crystal is relaxed with density functional theory in a plane-wave PAW code, using B3LYP, a hybrid functional that was fitted to molecules, with a fifth of exact exchange, with spin. DFT starts from a learned potential's guess (PET-MAD or PET-OMat) where that lies near the starting structure, and from the starting structure too where the guess goes far. A few collinear magnetic orders are tried wherever a moment survives, and the relaxation keeps the starting symmetry unless such an order lowers it. All this is at 0 K, for perfectly ordered crystals, without zero-point energy, spin–orbit coupling, a Hubbard U or long-range dispersion forces. Here r²SCAN relaxes each crystal first and searches its magnetic orders. B3LYP then relaxes it again on a coarser k-mesh, and its energy is corrected to the usual mesh by the change that r²SCAN shows between the two. In HSE06, where we tested it, that leaves an error of about 2 meV per atom in an insulator, and up to 20 in a metal. Where both functionals give a crystal no moments and a gap of over 0.15 eV, and r²SCAN shows that the coarser mesh displaces its structure, that is corrected in the same way.", "caveats": ["The hcp Co that was compared keeps the crystal's symmetry. In our tests in HSE06, a state of its d orbitals with lower symmetry lay up to 0.11 eV per atom below that, though still above fcc Co."]}, "notes": ["The hcp Co that was compared keeps the crystal's symmetry. In our tests in HSE06, a state of its d orbitals with lower symmetry lay up to 0.11 eV per atom below that, though still above fcc Co."], "caution": "Some of these results are doubtful; see the notes after them.", "values": {"volume_Å3_per_atom": 38.79, "density_g_per_cm3": 3.12, "formation_energy_eV_per_atom": -0.913, "band_gap_eV": 3.55, "least_direct_gap_eV": 3.99, "magnetic_order": "ferromagnetic", "net_spin_moment_μB_per_formula_unit": 3.0, "largest_atomic_spin_moment_μB": 2.65}, "structure": {"cell": {"a": 3.846, "c": 9.086}, "sites": [["Co", "1a", 0, 0, 0], ["Br", "2d", "1/3", "2/3", 0.1578]], "relaxed_in": "B3LYP", "starting_structure": "a calculated one from the Materials Project", "before_relaxation": {"space_group": "P-3m1", "cell": {"a": 3.743, "c": 6.413}, "sites": [["Co", "1a", 0, 0, 0], ["Br", "2d", "1/3", "2/3", 0.222]]}}, "measured": ["Measured at an unlisted temperature: a = 3.728 Å and c = 6.169 Å (Wilkinson et al., Physical Review, 1959; COD 9016149). The relaxed volume is 56.8% larger. Only the cell is compared, since that entry's coordinates are uncertain."], "notes_on_the_results": {"notes": ["Relaxed CoBr₂: space group P-3m1, 3 atoms in the primitive cell, 38.79 Å³ per atom, 3.12 g/cm³", "Neighbours: Co has 6 Br at 2.64 Å [CoBr₆ octahedron, angles 87 to 93°]. Br has 3 Co at 2.64 Å. The shortest Co–Co distance is 3.85 Å.", "The strongest bonds, judged by their lengths, form layers, and the shortest contact between those is Br–Br at 6.60 Å.", "Formation energy: −0.913 eV per atom, from ferromagnetic fcc Co (space group Fm-3m; B3LYP puts this form 191 meV per atom lower than hcp Co) and solid Br₂ (space group Cmce).", "Magnetism: undecided, since B3LYP can't rank its best parallel and opposed orders. The results here are for the one that is ferromagnetic, with a net moment of 3.00 μB per formula unit (μ₀M = 0.300 T). The moments within atomic spheres, whose radii are about 0.4 of each atom's shortest bond and so grow with it, are Co 2.65, Br 0.12 μB. r²SCAN searched the magnetic orders from seven collinear starts, and its best with opposed spins was then relaxed in B3LYP too. In B3LYP that lies 0.8 meV per Co above parallel spins, give or take 12 on these k-meshes, which is too little to rank them. r²SCAN favours opposed spins, so an order that wasn't run in B3LYP may lie lower than either. So that difference isn't given as the energy between orders. In r²SCAN itself, the best order with opposed spins lies 2.2 meV per Co below parallel spins.", "r²SCAN had relaxed the crystal to 25.70 Å³ per atom.", "Band gap (B3LYP): 3.55 eV, from the top of the valence bands at A in the majority spin to the bottom of the conduction bands at Γ in the other. The least direct gap within one spin is 3.99 eV, at Γ. On this structure r²SCAN's gap is 1.64 eV, from M to K, and its least direct gap within one spin is 1.69 eV."], "on_the_method": {"caveats": ["Its layers, chains or molecules are all but unbound in this functional, so its volume probably depends on where the relaxation stopped."]}}, "run_times": {"this_calculation": ["r²SCAN single point, 17 runs: from 1 s (3 atoms, 81 k-points, light settings) to 19 s (12 atoms, 48 k-points, spin-polarised, light settings) on 4 vCPUs (Intel Xeon), summing to 2.5 min.", "r²SCAN relaxation, 2 runs (3 atoms, spin-polarised): 26 s (576 k-points, 3 steps) and 43 s (144 k-points, 11 steps) on 4 vCPUs (Intel Xeon).", "r²SCAN relaxation (6 atoms, 288 k-points, spin-polarised, 6 steps): 68 s on 16 vCPUs (Intel Xeon).", "B3LYP single point, 4 runs (spin-polarised): from 10 s (3 atoms, 72 k-points) to 91 s (6 atoms, 36 k-points) on 16 vCPUs (Intel Xeon), summing to 3.6 min.", "PBEsol+U single point, 4 runs (36 k-points, spin-polarised): from 2 s to 5 s (both of those: 3 atoms) on 4 vCPUs (Intel Xeon), summing to 13 s.", "PBEsol+U search for the lowest filling of the orbitals, 2 runs (36 k-points, spin-polarised, light settings): 4 s (3 atoms) and 18 s (6 atoms) on 4 vCPUs (Intel Xeon).", "B3LYP relaxation, 4 runs (spin-polarised): from 15 s (3 atoms, 50 k-points, 2 steps) to 9.3 min (6 atoms, 36 k-points, 19 steps) on 16 vCPUs (Intel Xeon), summing to 16 min.", "r²SCAN single point with band energies, 3 runs (3 atoms, 400 k-points, spin-polarised): from 34 s (bands at 58 k-points) to 46 s (bands at 100 k-points) on 4 vCPUs (Intel Xeon), summing to 1.9 min.", "B3LYP single point with band energies (3 atoms, 72 k-points, bands at 1 k-point, spin-polarised): 45 s on 16 vCPUs (Intel Xeon).", "Together these used 6.1 vCPU-hours."]}}